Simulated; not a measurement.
{"property": "adsorption energy", "adsorbate": "Htfac", "adsorbate_name": "trifluoroacetylacetone (enol)", "adsorbate_formula": "C5H5F3O2", "surface": "bare Cu(111)", "series": ["Adsorption of the β-diketones on bare Cu(111), changing the end groups", "Adsorption of Htfac on the close-packed faces of bare metals, changing the metal", "Adsorption of Htfac on the metals, nitrides and oxides that meet in selective deposition, changing the surface"], "definition": "The energy of the slab with one adsorbate, less those of the relaxed clean slab and the free adsorbate, so that a negative one means binding. It has no zero-point, thermal or spin–orbit term.", "method": "Plane-wave PAW DFT, with a dipole correction and Gaussian smearing of 0.2 eV, extrapolated to none. r²SCAN+rVV10 relaxed the slabs at a cutoff of 570 eV with a shifted 2×2 mesh, and their energies are single points with a shifted 4×4 mesh. rev-vdW-DF2 and vdW-DF2 each relaxed the lowest structure and its references again, with no search of its own (so a looser form may be lower in it) and with the slab scaled to its own lattice, at 510 eV (570 for vdW-DF2). The free adsorbate is in a box, at Γ with 0.01 eV of smearing, relaxed from a conformer that the learned potential OrbMol chose. The DFT code's cutoffs are the middle of a smooth edge, and its single points have its search for lower electronic states. The slab's runs have no spin.", "slab": "The slab was cut from the bulk crystal, with 4 atomic layers. The lowest 2 are held at the bulk's places. Its cell has 64 Cu, and one adsorbate on one side, which is 1.14 per nm².", "search": "The learned potential PET-MAD with D3 and another learned potential proposed poses from 240 starts and 48 further moves. DFT took a few steps in 10 trials, and went on to relax 4. The search was for the whole molecule, and didn't look for its reactions, whose products may lie much lower. Starts were put in contact, so a barrier may lie between the gas and a structure here.", "known_errors": "Against 16 measured energies of NH₃ and small organic molecules on Cu, Ag, Au and Pt, r²SCAN+rVV10 failed our check. It missed them by 0.22 eV on average (31% of their mean), always binding too strongly, and changes between like cases by 0.22 eV (42%). The other methods' errors in the energies were 11% in rev-vdW-DF2, 34% in vdW-DF2 and 55% in RPBE (4 cases). None of those adsorbates had F. Against the RPA on its own structures, on Cu, Ru, Mo and TiN, r²SCAN+rVV10 bound molecules more strongly by 0.42 eV on average (44%, in 38 cases), and atoms and radicals by 0.45 eV (12%, in 17). rev-vdW-DF2 did so by 21% and 13%. In 70 random cases, two searches that were at least as thorough as this one differed by over 0.05 eV in five (by up to 1.2 eV, or about 50%), and in a sixth only one of them found a minimum with the molecule whole. So a lower structure is missed in a few per cent or more. In 25 cases, 1.3 to 2 times the area moved the energy by 0.02 eV on average (1%), and 0.19 at most. On ten metallic faces two more held layers moved CO's and O's energies by 0.06 eV on average (2%), and by 0.13 at most.", "notes": ["Relaxed again without the slab, the molecule ended 0.06 eV below its first form in r²SCAN+rVV10, and the energies count from that lower one, which needn't be the lower in the other functionals."], "adsorption_energy_eV": {"r²SCAN+rVV10": -0.75, "rev-vdW-DF2": -0.54, "vdW-DF2": -0.52}, "agreement": "The 3 functionals agree on the sign. They span 0.23 eV, or 31% of r²SCAN+rVV10's value.", "in_r²SCAN+rVV10": {"geometry": {"about": "A bond here is a distance within 0.4 Å of the sum of two covalent radii, or 0.3 Å with H.", "binding": "No atom of it is within bonding distance of the surface, and it has no ordinary hydrogen bond. Within the adsorbate 1 O–H bond opened and 1 O–H bond formed.", "pair_that_comes_nearest_to_a_bond_ang": {"adsorbate O to surface Cu": 2.72}, "height_of_its_lowest_O_over_the_outermost_Cu_ang": 2.76, "largest_move_in_the_slab_but_for_H_ang": {"Cu": 0.04}, "shortest_distance_to_its_periodic_images_ang": 3.47}, "parts_of_the_energy_eV": {"straining_the_slab": 0.01, "straining_the_adsorbate": 0.02, "between_its_periodic_images_without_the_slab": -0.05, "joining_the_two_in_those_shapes": -0.73}, "rVV10's_term_within_the_whole_eV": -0.52, "bader_charges_e": {"net_on_the_adsorbate's_atoms": -0.1}, "dipole_of_the_free_adsorbate_debye": 4.2, "work_function_clean_and_covered_eV": [4.93, 4.31], "d_band_centre_of_the_clean_site_from_the_fermi_level_eV": {"Cu": -2.6}, "other_relaxed_structures": [{"binding": "3 of its C are each bonded to 1 Cu of the surface; 2 of its O are each bonded to 1 Cu of the surface.", "closest_bonds": ["adsorbate C (which had bonds to 2 C and 1 O) to surface Cu, 2.07 Å", "adsorbate C (which had bonds to 2 C and 1 H) to surface Cu, 2.16 Å"], "energy_from_the_same_zero_eV": -0.59}], "structure": {"about": "In Å, from the slab's nearest atom, with z along the outward normal.", "cell_ang": [[10.07, 0.0, 0.0], [-5.035, 8.721, 0.0], [0.0, 0.0, 27.0]], "adsorbate": ["C -0.24 0.01 3.42", "C -1.47 -0.78 3.19", "O -2.53 -0.07 2.86", "C -1.55 -2.16 3.32", "C -2.80 -2.80 3.15", "O -3.84 -2.23 2.78", "C -2.89 -4.28 3.56", "F -1.80 -4.97 3.20", "F -3.00 -4.36 4.90", "F -3.96 -4.88 3.03", "H -0.02 0.59 2.51", "H -0.41 0.74 4.22", "H 0.61 -0.62 3.66", "H -0.67 -2.72 3.60", "H -3.29 -0.72 2.74"], "nearest_atoms_of_the_slab": ["Cu 0.00 0.00 0.00", "Cu -3.79 -2.18 0.06", "Cu -2.52 0.01 0.03", "Cu -1.26 2.18 0.01", "Cu 1.25 2.18 0.01", "Cu -5.05 -4.37 0.02", "Cu -1.25 -2.19 0.03", "Cu -5.05 0.00 0.01", "Cu -2.52 -4.37 0.00", "Cu -1.27 -6.54 0.02", "Cu 2.51 0.00 0.02", "Cu -6.31 -2.18 0.02", "Cu 0.00 -4.36 0.02", "Cu -3.79 2.19 0.02"]}}, "as_the_other_functionals_relaxed_it": {"rev-vdW-DF2": {"lattice_longer_by_percent": 1.3, "distance_from_its_H_to_Cu_ang": 2.69}, "vdW-DF2": {"lattice_longer_by_percent": 5.4, "distance_from_its_H_to_Cu_ang": 2.87}}, "orbital_levels_from_the_vacuum_eV": {"about": "An empty level within 1.2 eV of the vacuum is left out.", "r²SCAN+rVV10": {"free_adsorbate": {"highest_filled": -6.85, "lowest_empty": -3.05}}}, "runs_below": "They are those on the slab with its adsorbate, and any that ran out of memory. The references' had like inputs, and are left out with their warnings. The first steps were stopped after six on purpose, which the DFT code can call a failure.", "run_times": ["relaxations with a learned potential, and not DFT (79 atoms): 31 s on one shared H100.", "search for poses with the learned potential PET-MAD-S 1.6.0 and D3 (79 atoms): 1,167 s on 16 vCPUs (AMD EPYC).", "r²SCAN+rVV10 first steps from several poses in the DFT code, 3 runs (79 atoms): 548 to 1,093 s each on 8 vCPUs (AMD EPYC).", "r²SCAN+rVV10 relaxation, 4 runs (79 atoms): 225 to 834 s each on 8 vCPUs (AMD EPYC).", "r²SCAN+rVV10 single point, 2 runs (79 atoms): 322 to 513 s each on 16 vCPUs (AMD EPYC).", "rev-vdW-DF2 relaxation (79 atoms): 490 s on 8 vCPUs (AMD EPYC).", "rev-vdW-DF2 single point (79 atoms): 113 s on 16 vCPUs (AMD EPYC).", "vdW-DF2 relaxation (79 atoms): 433 s on 8 vCPUs (AMD EPYC).", "vdW-DF2 single point (79 atoms): 117 s on 16 vCPUs (AMD EPYC)."]}